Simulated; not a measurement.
{"formula": "NaMnVO4", "space_group": "Pnma", "property": "effective masses", "method": {"name": "r²SCAN+U without spin–orbit coupling or phonons, as the bare bands' conductivity masses, averaged over each edge's carriers at 300 K", "program": "The DFT code and BoltzTraP2 26.3.1"}, "notes": ["A carrier's mass is the harmonic mean over directions.", "The distance to the next band is the least at one k-point, among the states within 0.1 eV of the edge.", "The moments are held in their order, which a real crystal may have lost at 300 K. Another order, even of nearly the same energy, can halve or double a heavy mass.", "Values are capped at 50 mₑ. A heavier mass is only rough, and the interpolation's noise can make it far too light.", "These masses can depend strongly on the U, and with the same U two codes differed by a quarter in one of our tests. Real carriers in such a crystal may hop as small polarons, which are left out.", "The remaining notes are on the crystal's structure and ground state.", "In our tests on oxides of divalent Mn or Ni, the gap in r²SCAN with a U was mostly too narrow, by up to 1.8 eV.", "r²SCAN+U can choose the wrong magnetic order, or give one to a crystal that really has none."], "caution": "Some of these results are doubtful; see the notes after them.", "structure": {"cell": {"a": 9.549, "b": 6.856, "c": 5.29}, "sites": [["Na", "4c", 0.1472, 0.25, 0.4859], ["Mn", "4a", 0, 0, 0], ["V", "4c", 0.3199, 0.25, 0.9801], ["O", "4c", 0.1375, 0.25, 0.9396], ["O", "4c", 0.3774, 0.25, 0.2911], ["O", "8d", 0.1149, 0.5535, 0.3265]], "relaxed_in": "r²SCAN+U (U = 1.7 eV on Mn and 1 eV on V)", "starting_structure": "a measured one from the Crystallography Open Database"}, "values": {"electron_mass_mₑ": 12, "electron_masses_by_direction_mₑ": {"along a": 4.9, "along b": 35, "along c": "over 50"}, "electron_density_of_states_mass_mₑ": 11, "effective_density_of_conduction_states_at_300_K_per_cm3": 9.2e+20, "distance_to_the_next_conduction_band_of_its_spin_eV": 0.0, "hole_mass_mₑ": 25, "hole_masses_by_direction_mₑ": {"along b": 12, "along a": 37, "along c": "over 50"}, "hole_density_of_states_mass_mₑ": 19, "effective_density_of_valence_states_at_300_K_per_cm3": 2.1e+21, "distance_to_the_next_valence_band_of_its_spin_eV": 0.0}, "ground_state": {"method": "r²SCAN+U", "program": "dft", "energy_above_hull_meV_per_atom": 0, "magnetic_order": "antiferromagnetic"}, "notes_on_the_results": {"notes": ["Electrons: 4.92 mₑ along a, 35.1 along b and 51 along c, with a harmonic mean of 11.9. Their density-of-states mass, with all bands and valleys, is 11.1 mₑ. At the edge's own wavevector, the next band of its spin lies 0.04 eV higher. Among the states within 0.1 eV of the edge, that vertical distance falls to zero.", "Holes: 11.9 mₑ along b, 36.9 along a and 120 along c, with a harmonic mean of 25.0. Their density-of-states mass, with all bands and valleys, is 19.0 mₑ. Two bands of one spin meet at the edge.", "The magnetic cell is twice as large as the crystal's primitive cell. That folds the bands, so the next band can be the same one, brought from another wavevector."], "on_the_method": {"known_error": "We have no test on magnets or on bands as narrow as its electrons' and holes', whose masses depend strongly on the functional and the U, and whose real carriers often hop as small polarons."}}, "run_times": {"this_property": ["r²SCAN+U single point with band energies, 7 runs (56 atoms, 60 k-points, spin-polarised): from 2.3 min (bands at 24 k-points) to 7.6 min (bands at 160 k-points) on 16 vCPUs (AMD EPYC), summing to 38 min.", "BoltzTraP2, band interpolation and Boltzmann transport (56 atoms, 40 bands, 161 irreducible k-points): 7 s on 4 vCPUs (AMD EPYC).", "Together these used 10 vCPU-hours."]}}